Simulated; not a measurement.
{"formula": "HfGa", "space_group": "Pbcm", "property": "plasma frequency and Fermi velocity", "method": {"name": "r²SCAN", "program": "The DFT code and BoltzTraP2 26.3.1", "known_error": "In our tests on 28 metals, its plasma frequencies missed the measured ones by 13% in the median and were mostly too high, most of all in the magnets Fe and FeSn, at 1.7 and 2.6 times the measured."}, "notes": ["BoltzTraP2 interpolated the bands from 564 irreducible k-points. The sums over the Fermi surface are at 300 K, without spin–orbit coupling. The plasma frequency is Drude's, unscreened. All electrons are taken to have one mean free path λ, which isn't calculated. Correlations that make electrons heavier are left out.", "The remaining notes are on the crystal's structure and ground state.", "A real form can lie above another if it is made at high pressure or temperature. DFT can also misrank two forms, as r²SCAN puts rutile above anatase, and hcp Co above bcc."], "values": {"plasma_frequency_eV": 2.33, "rms_fermi_velocity_1e5_m_per_s": 3.06, "resistivity_times_mean_free_path_1e-16_ohm_m2": 29.9, "lowest_plasma_frequency_eV": 1.19, "highest_plasma_frequency_eV": 3.06, "resistivity_times_mean_free_path_along_best_axis_1e-16_ohm_m2": 17.9, "resistivity_times_mean_free_path_along_worst_axis_1e-16_ohm_m2": 85.3}, "structure": {"cell": {"a": 9.15, "b": 8.503, "c": 5.639}, "sites": [["Hf", "4c", 0.111, 0.25, 0], ["Hf", "4d", 0.1942, 0.6346, 0.25], ["Hf", "4d", 0.3833, 0.0259, 0.25], ["Ga", "4c", 0.5642, 0.25, 0], ["Ga", "4d", 0.0868, 0.9508, 0.25], ["Ga", "4d", 0.3495, 0.3655, 0.25]], "relaxed_in": "r²SCAN", "starting_structure": "a measured one from the Crystallography Open Database"}, "ground_state": {"method": "r²SCAN", "program": "dft", "energy_above_hull_meV_per_atom": 29, "magnetic_order": "none"}, "notes_on_the_results": {"notes": ["The plasma frequency is 3.06 eV along c, 2.33 along b and 1.19 along a, with a root mean square of 2.33. On their own k-mesh, these sums have 0.41 states per eV and atom at the Fermi level.", "The resistivity times λ is 17.9 × 10⁻¹⁶ Ω m² along c, 30.5 along b and 85.3 along a, with a harmonic mean of 29.9.", "The remaining notes are on the crystal's structure and ground state.", "The crystal lies 29 meV per atom above another structure of this formula, one built by analogy with a form of ZrGa, in space group I4_1/amd."]}, "run_times": {"this_property": ["r²SCAN single point with band energies, 7 runs (24 atoms, 120 k-points): from 28 s (bands at 45 k-points) to 2.9 min (bands at 564 k-points) on 16 vCPUs (AMD EPYC), summing to 10 min.", "BoltzTraP2, band interpolation and Boltzmann transport, 4 runs (24 atoms, 10 bands): from 3 s (96 irreducible k-points) to 6 s (564 irreducible k-points) on 4 vCPUs (AMD EPYC), summing to 17 s.", "Together these used 2.8 vCPU-hours."]}}